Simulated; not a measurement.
{"subject": "Diffusion of Ta in place of Si, with one Si vacancy, along the coincidence interface of tetragonal MoSi2(110) with Ti-terminated TiN(111)", "series": ["Vacancies, alone or with a guest, diffusing along the coincidence interface of tetragonal MoSi2(110) with Ti-terminated TiN(111), in which the moving element changes", "Diffusion of Ta in place of Si, with one Si vacancy, along interfaces of MoSi2 (C11b), in which the liner or cap changes"], "method": "Plane-wave PAW r²SCAN, at a cutoff of 510 eV, with no spin–orbit coupling, zero-point energy, tunnelling or entropy. The periodic cell has 135 sites and one defect, 9.0 Å from its images. Its size is fixed, as are the atoms at its second interface, 13.6 Å away through the MoSi2 and 9.6 Å on the other side. The perfect crystal's cell has 81 sites, and meshes that are about as dense. The perfect crystal's lowest form was also relaxed in r²SCAN in a cell of 432 sites. That changes its lowest energy by -0.36 eV in r²SCAN, -0.29 eV in PBEsol and -0.30 eV in RPBE, and the segregation energies count from there. The perfect crystal's barriers are still the smaller cell's. A learned potential proposed the defect's forms and the hops between them, some of several atoms at once, from 4.5 Å into the MoSi2, where heights are negative, to 1.0 Å beyond the interface. The guest wasn't tried on the sites of the TiN or inside that, where it may lie lower. An optimiser of ours then relaxed on r²SCAN's forces the forms that might be lowest, and the forms and saddles of the lowest routes, aiming at 0.03 eV/Å, on 6 k-points and with a Gaussian smearing of 0.25 eV. Those runs had no spin. It passed by those of the host's hops that the potential, corrected by the case's DFT results, put about 0.3 eV or more under their route's top. Hops in which atoms pass from site to site in a ring round the cell, or that take an antisite about half its width from the rest of the defect, were left out. Each relaxed hop was traced from end to end, in steps that move no atom by more than about 1 Å, so a short one may have no points but its ends and its top. No frequencies were calculated. Each energy is a single point on 35 k-points, with a search for lower electronic states, extrapolated from a smearing of 0.15 eV. There the program solves a few k-points and interpolates to the rest, and the search's trials take a coarser mesh. The other methods are such single points on r²SCAN's deciding structures, on 35 k-points, scaled to their own volume of MoSi2: PBEsol (480 eV, lengths × 0.9978) and RPBE (480 eV, lengths × 1.0101). Lengths, charges and moments are r²SCAN's. A route is a chain of hops that carries Ta on without end, at least partly along the named direction, and its migration barrier is its highest point over that defect's lowest form. A guest and its vacancy or extra atom travel together, within about half the cell's width, so routes on which they part are left out. Of the host's atoms only Si was sent from site to site, so forms and routes with antisites weren't sought, though any that turned up count. They could raise or lower the barrier. Each migration barrier counts from the lowest state in its own cell, so where the interface binds the mover it can have a higher one than the crystal and still carry more.", "known_errors": "In random cases without a gap, a second search, twice as hard and on another potential, changed the easiest direction's value by 0.03 eV on average (2% of the mean value), and by over 0.1 eV in 4 of 32, and the other direction's by 0.02 eV on average (1% of the mean value), and by over 0.1 eV in 3 of 32. In tests, mostly of metals' grain boundaries, a new search in a cell of about twice the area changed the easiest direction's value by 0.15 eV on average (8% of the mean value), and by over 0.1 eV in 7 of 12, and the other direction's by 0.13 eV on average (6% of the mean value), and by over 0.1 eV in 3 of 11. One ordered boundary or interface at 0 K isn't a real one, which is more disordered and has many routes. In MoSi2 and WSi2 a defect's energy can converge slowly with the cell's size. So a weak binding's sign may differ at a lower coverage. ", "lab_check": "This sort missed its lab check, of activation energies along wires' interfaces. Differences between liners or caps were off by 0.39 eV, or 128% of their measured size. Real liners and caps are often amorphous, and ours are crystals.", "clean_interface": {"method": "r²SCAN", "surface_cells_of_wire_and_partner": [4, 9], "angle_between_their_shortest_lattice_vectors_deg": 0.1, "wire_strain_percent": 0, "partner_principal_strains_percent": [0.9, 0.6], "wire_thickness_A": 13.6, "partner_thickness_A": 9.6, "wire_atoms_in_a_full_layer": 12, "wire_atoms_added_at_the_interface": 0, "wires_outer_layers": [{"atoms": 12, "spacing_from_the_partners_first_layer_A": 2.34}], "pairs_across_the_interface": {"Mo-N": {"shortest_A": 3.6}, "Mo-Ti": {"shortest_A": 2.52, "within_3.77_A": {"pairs_per_nm2": 24.0, "mean_A": 3.26}}, "Si-N": {"shortest_A": 3.49}, "Si-Ti": {"shortest_A": 2.47, "within_3.25_A": {"pairs_per_nm2": 19.8, "mean_A": 2.66}}}, "work_of_separation_J_m2": 4.33, "work_of_parting_one_layer_within_the_wire_J_m2": 3.93, "found_by": "learned potentials' searches over translations and the number of the wire's formula units, with the lowest forms relaxed in r²SCAN. The orientation and termination were chosen, and the interface was kept sharp."}, "in_the_perfect_crystal": [{"defect": "Ta in place of Si, with one Si vacancy", "searched": {"PET-MAD": {"starts": 42, "forms": 11, "paths": 15}, "r²SCAN": {"forms": 2, "paths": 2}}, "forms": [{"form": "A", "Ta": {"neighbours_A": {"Mo": [2.51, 2.58, 2.82, 2.82, 3.24], "Si": [2.62, 2.62, 2.75, 2.75, 2.86, 3.0]}, "next_atom_beyond_those_A": 3.65, "Voronoi_volume_A3": 16.4, "from_the_nearest_Si_site_A": 0.65, "Bader_charge_e": 1.06}, "emptiest_Si_site_before_it_was_emptied": {"neighbours_A": {"Si": [2.58, 2.63, 2.63, 2.63, 2.63, 3.2, 3.2, 3.2, 3.2], "Mo": [2.6, 2.6, 2.6, 2.6, 2.62]}, "next_atom_beyond_those_A": 4.11, "Voronoi_volume_A3": 13.4}, "nearest_atom_to_that_site_now_A": 1.98, "Ta_to_that_A": 1.98, "over_the_lowest_form_eV": {"r²SCAN": 0.0}}, {"form": "B", "Ta": {"neighbours_A": {"Mo": [2.64, 2.65, 2.66, 2.69, 2.69], "Si": [2.65, 2.65, 2.66, 2.7, 2.7, 3.18, 3.18, 3.3]}, "next_atom_beyond_those_A": 4.05, "Voronoi_volume_A3": 14.3, "from_the_nearest_Si_site_A": 0.06, "Bader_charge_e": 0.95}, "emptiest_Si_site_before_it_was_emptied": {"neighbours_A": {"Si": [2.58, 2.63, 2.63, 2.63, 2.63, 3.2, 3.2, 3.2, 3.2], "Mo": [2.6, 2.6, 2.6, 2.6, 2.62]}, "next_atom_beyond_those_A": 4.11, "Voronoi_volume_A3": 13.4}, "nearest_atom_to_that_site_now_A": 2.48, "Ta_to_that_A": 3.16, "over_the_lowest_form_eV": {"r²SCAN": 0.96}}], "main_hops": [{"hop": 1, "between_forms": ["A", "A"], "atoms_that_move_A": [["Ta", 1.34]], "Ta_at_the_top": {"neighbours_A": {"Mo": [2.49, 2.49], "Si": [2.64, 2.64, 2.64, 2.64]}, "next_atom_beyond_those_A": 3.18, "Voronoi_volume_A3": 17.0, "Bader_charge_e": 1.05}, "top_over_its_two_ends_eV": {"r²SCAN": [0.4, 0.4]}, "top_over_the_lowest_form_eV": {"r²SCAN": 0.4}}, {"hop": 2, "between_forms": ["A", "B"], "atoms_that_move_A": [["Si", 2.42]], "Si_at_the_top": {"neighbours_A": {"Mo": [2.38, 2.47, 2.72], "Si": [2.4, 2.5, 2.92], "Ta": [2.71]}, "next_atom_beyond_those_A": 3.08, "Voronoi_volume_A3": 16.3, "Bader_charge_e": -0.08}, "top_over_its_two_ends_eV": {"r²SCAN": [1.23, 0.26]}, "top_over_the_lowest_form_eV": {"r²SCAN": 1.23}}], "lowest_route_in_any_direction": {"hops_in_a_repeat": 10, "repeat_A": 4.53, "highest_hop": 2, "migration_barrier_eV": {"r²SCAN": 1.23, "PBEsol": 1.24, "RPBE": 1.15}}}], "at_the_interface": [{"defect": "Ta in place of Si, with one Si vacancy", "searched": {"PET-MAD": {"starts": 178, "forms": 141, "paths": 247}, "r²SCAN": {"forms": 18, "paths": 9, "further_tops_looked_at": 5}}, "forms": [{"form": "A", "Ta": {"height_A": -2.77, "neighbours_A": {"Mo": [2.54, 2.58, 2.82, 2.82], "Si": [2.62, 2.62, 2.68, 2.68, 2.88, 3.02]}, "next_atom_beyond_those_A": 3.28, "Voronoi_volume_A3": 16.0, "from_the_nearest_Si_site_A": 0.78, "Bader_charge_e": 1.02}, "emptiest_Si_site_before_it_was_emptied": {"height_A": -1.41, "neighbours_A": {"Mo": [2.44, 2.6, 2.64, 2.64], "Si": [2.45, 2.56, 2.56, 2.57, 3.03, 3.03], "Ti": [2.47]}, "next_atom_beyond_those_A": 3.97, "Voronoi_volume_A3": 12.9}, "nearest_atom_to_that_site_now_A": 1.68, "Ta_to_that_A": 1.68, "over_the_lowest_form_eV": {"r²SCAN": 0.0}}, {"form": "B", "Ta": {"height_A": -1.17, "neighbours_A": {"Mo": [2.6, 2.65, 2.66, 2.76], "Si": [2.69, 2.77, 2.78, 2.81, 2.93], "Ti": [2.81, 2.88]}, "next_atom_beyond_those_A": 3.4, "Voronoi_volume_A3": 15.5, "from_the_nearest_Si_site_A": 0.33, "Bader_charge_e": 0.48}, "emptiest_Si_site_before_it_was_emptied": {"height_A": -1.41, "neighbours_A": {"Mo": [2.44, 2.6, 2.64, 2.64], "Si": [2.45, 2.56, 2.56, 2.57, 3.03, 3.03], "Ti": [2.47]}, "next_atom_beyond_those_A": 3.97, "Voronoi_volume_A3": 12.9}, "nearest_atom_to_that_site_now_A": 2.1, "Ta_to_that_A": 4.45, "over_the_lowest_form_eV": {"r²SCAN": 0.11}}, {"form": "C", "Ta": {"height_A": -1.15, "neighbours_A": {"Mo": [2.6, 2.6, 2.73, 2.91], "Si": [2.67, 2.73, 2.82, 2.85], "Ti": [2.79, 2.92]}, "next_atom_beyond_those_A": 3.31, "Voronoi_volume_A3": 17.1, "from_the_nearest_Si_site_A": 0.45, "Bader_charge_e": 0.44}, "emptiest_Si_site_before_it_was_emptied": {"height_A": -1.07, "neighbours_A": {"Si": [2.57, 2.68, 2.69, 2.69], "Mo": [2.58, 2.58, 2.67, 2.69], "Ti": [2.68, 2.68]}, "next_atom_beyond_those_A": 3.26, "Voronoi_volume_A3": 14.2}, "nearest_atom_to_that_site_now_A": 2.27, "Ta_to_that_A": 2.32, "over_the_lowest_form_eV": {"r²SCAN": 1.2}}, {"form": "D", "Ta": {"height_A": -1.17, "neighbours_A": {"Si": [2.6, 2.74, 2.75, 2.97], "Mo": [2.6, 2.62, 2.79, 2.83], "Ti": [2.79, 2.93]}, "next_atom_beyond_those_A": 3.32, "Voronoi_volume_A3": 17.0, "from_the_nearest_Si_site_A": 0.38, "Bader_charge_e": 0.49}, "emptiest_Si_site_before_it_was_emptied": {"height_A": -1.08, "neighbours_A": {"Mo": [2.57, 2.62, 2.64, 2.66], "Si": [2.59, 2.6, 2.68, 2.69], "Ti": [2.7, 2.71]}, "next_atom_beyond_those_A": 3.24, "Voronoi_volume_A3": 14.2}, "nearest_atom_to_that_site_now_A": 2.36, "Ta_to_that_A": 2.38, "over_the_lowest_form_eV": {"r²SCAN": 1.26}}, {"form": "E", "Ta": {"height_A": -1.21, "neighbours_A": {"Si": [2.63, 2.67, 2.69, 2.69], "Mo": [2.64, 2.64, 2.65, 2.72], "Ti": [2.87, 2.87]}, "next_atom_beyond_those_A": 3.23, "Voronoi_volume_A3": 15.1, "from_the_nearest_Si_site_A": 0.21, "Bader_charge_e": 0.54}, "emptiest_Si_site_before_it_was_emptied": {"height_A": -3.47, "neighbours_A": {"Si": [2.46, 2.55, 2.61, 2.63, 2.63], "Mo": [2.56, 2.58, 2.61, 2.61, 2.65]}, "next_atom_beyond_those_A": 3.17, "Voronoi_volume_A3": 13.0}, "nearest_atom_to_that_site_now_A": 2.02, "Ta_to_that_A": 5.22, "over_the_lowest_form_eV": {"r²SCAN": 1.32}}, {"form": "F", "Ta": {"height_A": -1.21, "neighbours_A": {"Si": [2.62, 2.63, 2.67, 2.68, 3.19], "Mo": [2.62, 2.65, 2.69, 2.73], "Ti": [2.89, 2.9]}, "next_atom_beyond_those_A": 3.48, "Voronoi_volume_A3": 15.2, "from_the_nearest_Si_site_A": 0.26, "Bader_charge_e": 0.53}, "emptiest_Si_site_before_it_was_emptied": {"height_A": -3.41, "neighbours_A": {"Mo": [2.56, 2.6, 2.61, 2.62, 2.62], "Si": [2.6, 2.62, 2.62, 2.63, 2.68, 3.04, 3.21, 3.22, 3.26]}, "next_atom_beyond_those_A": 4.0, "Voronoi_volume_A3": 13.4}, "nearest_atom_to_that_site_now_A": 2.46, "Ta_to_that_A": 3.14, "over_the_lowest_form_eV": {"r²SCAN": 1.4}}], "main_hops": [{"hop": 1, "between_forms": ["C", "D"], "atoms_that_move_A": [["Ta", 1.99]], "Ta_at_the_top": {"height_A": -1.21, "neighbours_A": {"Mo": [2.51, 2.56], "Si": [2.56, 2.66], "Ti": [2.75]}, "next_atom_beyond_those_A": 3.13, "Voronoi_volume_A3": 18.4, "Bader_charge_e": 0.45}, "top_over_its_two_ends_eV": {"r²SCAN": [0.85, 0.8]}, "top_over_the_lowest_form_eV": {"r²SCAN": 2.05}}, {"hop": 2, "between_forms": ["C", "one that isn't listed"], "atoms_that_move_A": [["Si", 2.71]], "Si_at_the_top": {"height_A": -2.09, "neighbours_A": {"Mo": [2.41, 2.46, 2.83], "Si": [2.43, 2.48, 2.89], "Ta": [2.7]}, "next_atom_beyond_those_A": 3.14, "Voronoi_volume_A3": 16.8, "Bader_charge_e": -0.11}, "top_over_the_lowest_form_eV": {"r²SCAN": 2.09}}, {"hop": 3, "between_forms": ["E", "F"], "atoms_that_move_A": [["Si", 2.52]], "Si_at_the_top": {"height_A": -3.76, "neighbours_A": {"Mo": [2.38, 2.39], "Si": [2.41, 2.42, 2.55]}, "next_atom_beyond_those_A": 2.93, "Voronoi_volume_A3": 16.1, "Bader_charge_e": 0.04}, "top_over_its_two_ends_eV": {"r²SCAN": [0.78, 0.7]}, "top_over_the_lowest_form_eV": {"r²SCAN": 2.1}}], "lowest_route_along_[-111]": {"hops_in_a_repeat": 22, "repeat_A": {"[-111]": 4.54, "the normal to [-111]": 7.84}, "highest_hop": 3, "migration_barrier_eV": {"r²SCAN": 2.1, "PBEsol": 2.11, "RPBE": 1.99}}, "lowest_route_along_the_normal_to_[-111]": {"hops_in_a_repeat": 22, "repeat_A": {"[-111]": 4.54, "the normal to [-111]": 7.84}, "highest_hop": 3, "migration_barrier_eV": {"r²SCAN": 2.1, "PBEsol": 2.11, "RPBE": 1.99}}}], "result": {"in the perfect crystal": {"migration_barrier_eV": {"r²SCAN": 1.23, "PBEsol": 1.24, "RPBE": 1.15}}, "along [-111]": {"migration_barrier_eV": {"r²SCAN": 2.1, "PBEsol": 2.11, "RPBE": 1.99}}, "along the normal to [-111]": {"migration_barrier_eV": {"r²SCAN": 2.1, "PBEsol": 2.11, "RPBE": 1.99}}, "segregation_energy_eV_negative_if_bound": {"r²SCAN": -1.02, "PBEsol": -1.0, "RPBE": -0.93}, "easiest_top_over_the_lowest_state_in_the_perfect_crystal_eV": {"r²SCAN": 1.09, "PBEsol": 1.12, "RPBE": 1.06}, "easiest_direction_less_the_perfect_crystal_eV": {"r²SCAN": 0.87, "PBEsol": 0.87, "RPBE": 0.83}, "agreement": "The methods agree on the sign. In r²SCAN, PBEsol and RPBE the migration barrier is higher along the interface. They span 0.04 eV, or 5% of the largest.", "with_the_segregation_energy_counted": {"about": "That difference plus the segregation energy is the change in the activation energy of the flux that this defect carries, while it's dilute and in equilibrium with the perfect crystal. A strongly bound one soon fills its sites, and then gains less. Another defect may carry more.", "easiest_direction_less_the_perfect_crystal_eV": {"r²SCAN": -0.14, "PBEsol": -0.12, "RPBE": -0.09}, "agreement": "The methods agree on the sign. In r²SCAN, PBEsol and RPBE that flux has a lower activation energy along the interface. They span 0.05 eV, or 36% of the largest."}, "log10_rates": {"about": "The common logarithm of (kT/h) exp(−E/kT), per second, with that migration barrier as E. The prefactor is assumed, and entropies and correlation are left out, so it may be off by a few powers of ten. It's for a defect that is already there.", "at_100_C": {"easiest direction": {"r²SCAN": -15.5, "PBEsol": -15.6, "RPBE": -14.0, "spread": 1.6}, "perfect crystal": {"r²SCAN": -3.7, "PBEsol": -3.9, "RPBE": -2.6, "spread": 1.3}}, "at_400_C": {"easiest direction": {"r²SCAN": -2.6, "PBEsol": -2.7, "RPBE": -1.8, "spread": 0.9}, "perfect crystal": {"r²SCAN": 3.9, "PBEsol": 3.9, "RPBE": 4.5, "spread": 0.6}}}}, "structures": {"of": "Ta in place of Si, with one Si vacancy, at the interface, relaxed in r²SCAN", "cell_A": [[9.0347, 0.0, 0.0], [4.4959, 7.8367, 0.0], [1.122, 0.6498, 23.1592]], "interface_at_z_A": 11.58, "symbols": "Mo Mo Mo Mo N N N N N N N N N Ti Ti Ti Ti Ti Ti Ti Ti Ti Si Si Si Si Si Si Si Si Mo Mo Mo Mo Mo Mo Mo Mo Mo Mo Mo Mo Mo Mo Mo Mo Mo Mo Mo Mo Ti Ti Ti Ti Ti Ti Ti Ti Ti N N N N N N N N N Ti Ti Ti Ti Ti Ti Ti Ti Ti N N N N N N N N N Ti Ti Ti Ti Ti Ti Ti Ti Ti Si Si Si Si Si Si Si Si Si Si Si Si Si Si Si Si Si Si Si Si Si Si Si Si Si Si Si Si Si Si Si Si Si Si Si Si Si Si Ta", "lowest_form_A": [[6.08, 7.78, 22.3], [10.6, 7.78, 22.23], [3.84, 3.87, 22.32], [8.34, 3.87, 22.3], [10.6, 6.02, 18.74], [7.62, 0.83, 18.73], [9.1, 3.43, 18.81], [4.58, 6.04, 18.8], [1.58, 0.82, 18.81], [3.08, 3.43, 18.8], [7.6, 6.05, 18.8], [4.58, 0.82, 18.74], [6.09, 3.43, 18.8], [9.11, 5.2, 19.95], [10.59, 7.78, 19.71], [7.58, 2.53, 19.94], [12.1, 5.19, 19.9], [13.57, 7.78, 19.94], [10.6, 2.55, 20.03], [6.1, 5.18, 20.01], [7.62, 7.78, 19.95], [4.6, 2.54, 19.9], [3.79, 1.31, 22.15], [10.63, 2.57, 22.5], [8.43, 1.29, 22.16], [6.06, 2.59, 22.18], [6.07, 5.16, 22.48], [12.87, 6.44, 22.18], [10.64, 5.1, 22.15], [8.3, 6.46, 22.19], [6.12, 5.19, 1.37], [10.62, 5.19, 1.34], [3.86, 1.26, 1.34], [8.36, 1.25, 1.39], [7.25, 3.23, 3.63], [2.74, 3.23, 3.63], [9.5, 7.15, 3.6], [4.98, 7.15, 3.63], [8.41, 1.28, 5.91], [3.9, 1.27, 5.86], [10.64, 5.21, 5.86], [6.12, 5.19, 5.9], [4.99, 7.14, 8.21], [9.47, 7.13, 8.1], [2.84, 3.29, 8.06], [7.25, 3.23, 8.21], [6.12, 5.19, 10.46], [10.58, 5.19, 10.36], [3.84, 1.23, 10.36], [8.13, 1.12, 10.54], [4.55, 2.57, 12.72], [6.06, 5.16, 12.97], [7.54, 7.74, 12.69], [7.55, 2.56, 12.79], [9.04, 5.15, 12.69], [10.56, 7.76, 12.68], [10.57, 2.54, 12.52], [12.1, 5.13, 12.72], [13.58, 7.74, 12.79], [6.06, 1.68, 13.87], [7.58, 4.29, 13.94], [9.06, 6.89, 13.85], [9.1, 1.68, 13.86], [10.58, 4.27, 13.84], [12.07, 6.88, 13.87], [3.04, 1.68, 13.84], [4.54, 4.28, 13.94], [6.07, 6.91, 13.94], [4.58, 0.8, 15.03], [6.06, 3.39, 15.14], [7.6, 6.05, 15.13], [7.57, 0.8, 15.06], [9.09, 3.42, 15.08], [10.58, 6.04, 15.03], [1.56, 0.82, 15.08], [3.05, 3.42, 15.07], [4.53, 6.04, 15.14], [10.57, 7.77, 16.3], [7.61, 2.55, 16.34], [9.09, 5.15, 16.33], [13.61, 7.79, 16.34], [10.6, 2.55, 16.33], [12.08, 5.14, 16.33], [7.56, 7.79, 16.33], [4.55, 2.55, 16.33], [6.08, 5.16, 16.37], [9.07, 6.9, 17.54], [6.09, 1.7, 17.54], [7.58, 4.3, 17.63], [12.12, 6.9, 17.54], [9.1, 1.68, 17.58], [10.6, 4.3, 17.57], [6.07, 6.91, 17.63], [3.08, 1.68, 17.57], [4.58, 4.3, 17.62], [8.37, 6.49, 1.31], [6.1, 7.79, 1.36], [3.84, 6.49, 1.36], [10.61, 7.79, 1.3], [6.12, 2.57, 1.36], [3.83, 3.86, 1.42], [1.62, 2.58, 1.42], [8.36, 3.88, 1.36], [9.52, 4.55, 3.63], [7.24, 5.84, 3.64], [5.01, 4.55, 3.65], [11.75, 5.84, 3.62], [7.27, 0.62, 3.66], [4.99, 1.91, 3.62], [2.76, 0.62, 3.63], [9.5, 1.92, 3.66], [10.64, 2.58, 5.97], [8.38, 3.87, 5.92], [6.15, 2.59, 5.92], [3.88, 3.89, 5.87], [12.92, 6.51, 5.93], [10.63, 7.8, 5.88], [8.38, 6.5, 5.86], [6.1, 7.81, 5.92], [2.79, 0.62, 8.1], [7.32, 0.65, 8.14], [5.01, 1.93, 8.17], [5.02, 4.55, 8.25], [11.77, 5.85, 8.17], [9.53, 4.57, 8.1], [7.23, 5.83, 8.22], [8.35, 6.48, 10.45], [5.98, 8.03, 10.57], [12.87, 6.43, 10.5], [10.54, 7.75, 10.18], [6.06, 2.59, 10.5], [3.59, 3.73, 10.52], [8.51, 3.66, 10.57], [9.74, 2.06, 8.81]], "top_of_the_easiest_route_A": [[6.08, 7.78, 22.3], [10.6, 7.78, 22.23], [3.84, 3.87, 22.32], [8.34, 3.87, 22.3], [10.6, 6.02, 18.74], [7.62, 0.83, 18.73], [9.1, 3.43, 18.81], [4.58, 6.04, 18.8], [1.58, 0.82, 18.81], [3.08, 3.43, 18.8], [7.6, 6.05, 18.8], [4.58, 0.82, 18.74], [6.09, 3.43, 18.8], [9.11, 5.2, 19.95], [10.59, 7.78, 19.71], [7.58, 2.53, 19.94], [12.1, 5.19, 19.9], [13.57, 7.78, 19.94], [10.6, 2.55, 20.03], [6.1, 5.18, 20.01], [7.62, 7.78, 19.95], [4.6, 2.54, 19.9], [3.79, 1.31, 22.15], [10.63, 2.57, 22.5], [8.43, 1.29, 22.16], [6.06, 2.59, 22.18], [6.07, 5.16, 22.48], [12.87, 6.44, 22.18], [10.64, 5.1, 22.15], [8.3, 6.46, 22.19], [6.11, 5.19, 1.37], [10.61, 5.18, 1.33], [3.85, 1.25, 1.33], [8.35, 1.25, 1.37], [7.23, 3.23, 3.61], [2.72, 3.22, 3.61], [9.48, 7.14, 3.59], [4.96, 7.14, 3.61], [8.35, 1.27, 5.85], [3.86, 1.26, 5.84], [10.62, 5.18, 5.84], [6.1, 5.19, 5.86], [5.04, 7.12, 8.18], [9.45, 7.06, 8.12], [2.67, 3.25, 8.05], [7.3, 3.31, 8.18], [6.2, 5.23, 10.42], [10.64, 5.21, 10.4], [3.89, 1.26, 10.42], [8.4, 1.28, 10.41], [4.59, 2.53, 12.81], [6.04, 5.14, 12.94], [7.57, 7.74, 12.71], [7.62, 2.56, 12.78], [9.04, 5.17, 12.72], [10.57, 7.76, 12.61], [10.63, 2.57, 12.63], [12.1, 5.18, 12.8], [13.62, 7.8, 12.78], [6.11, 1.67, 13.88], [7.59, 4.29, 13.94], [9.08, 6.9, 13.86], [9.12, 1.69, 13.9], [10.59, 4.29, 13.88], [12.1, 6.92, 13.88], [3.07, 1.68, 13.89], [4.55, 4.28, 13.96], [6.08, 6.91, 13.94], [4.6, 0.8, 15.05], [6.08, 3.41, 15.14], [7.6, 6.05, 15.12], [7.58, 0.8, 15.05], [9.1, 3.43, 15.1], [10.59, 6.05, 15.05], [1.58, 0.82, 15.1], [3.07, 3.42, 15.1], [4.56, 6.04, 15.14], [10.59, 7.78, 16.31], [7.61, 2.56, 16.34], [9.1, 5.16, 16.34], [13.62, 7.79, 16.34], [10.6, 2.55, 16.34], [12.09, 5.16, 16.34], [7.57, 7.79, 16.34], [4.57, 2.55, 16.34], [6.09, 5.17, 16.37], [9.07, 6.9, 17.54], [6.1, 1.7, 17.54], [7.59, 4.3, 17.63], [12.12, 6.91, 17.54], [9.1, 1.68, 17.59], [10.61, 4.3, 17.58], [6.08, 6.9, 17.63], [3.08, 1.69, 17.58], [4.59, 4.3, 17.62], [8.36, 6.49, 1.3], [6.09, 7.79, 1.36], [3.84, 6.49, 1.35], [10.6, 7.78, 1.29], [6.1, 2.56, 1.35], [3.82, 3.86, 1.41], [1.61, 2.58, 1.42], [8.36, 3.87, 1.34], [9.5, 4.54, 3.61], [7.22, 5.84, 3.62], [4.98, 4.55, 3.64], [11.74, 5.83, 3.62], [7.24, 0.61, 3.62], [4.96, 1.9, 3.6], [2.74, 0.61, 3.64], [9.47, 1.9, 3.65], [10.63, 2.56, 5.88], [8.36, 3.88, 5.9], [6.09, 2.65, 5.84], [3.84, 3.86, 5.89], [12.88, 6.52, 5.95], [10.62, 7.72, 5.83], [8.36, 6.5, 5.86], [6.08, 7.8, 5.91], [2.79, 0.67, 8.15], [9.43, 1.84, 8.1], [6.13, 1.27, 7.82], [5.04, 4.51, 8.09], [11.76, 5.88, 8.17], [9.53, 4.5, 8.14], [7.22, 5.88, 8.18], [8.48, 6.55, 10.48], [6.1, 7.88, 10.48], [12.87, 6.59, 10.5], [10.72, 7.85, 10.03], [6.18, 2.5, 10.48], [10.65, 2.56, 10.13], [8.44, 3.82, 10.49], [3.91, 3.89, 10.36]]}, "run_times": ["search for forms and paths on the learned potential PET-MAD (134 atoms): 1,035 s on 16 vCPUs (AMD EPYC).", "r²SCAN relaxations of forms, paths and saddles in the DFT code, 9 runs (134 atoms): 14 to 146 s each on one H100.", "force constants on the learned potential PET-MAD, from which DFT's optimiser starts, 7 runs (134 atoms): 35 to 227 s each on 8 vCPUs (AMD EPYC, Intel Xeon).", "search for forms and paths on the learned potential PET-MAD, 10 runs (80 to 134 atoms): 3 to 717 s each on 8 vCPUs (AMD EPYC, Intel Xeon).", "r²SCAN single point, with a search for lower electronic states, in the DFT code, 11 runs (134 to 432 atoms): 37 to 77 s each on one H100.", "PBEsol stresses of the perfect crystal, for its lattice, in the DFT code (3 atoms): 20 s on 16 vCPUs (AMD EPYC).", "PBEsol single point, with a search for lower electronic states, in the DFT code, 5 runs (134 to 432 atoms): 22 to 35 s each on one H100.", "RPBE stresses of the perfect crystal, for its lattice, in the DFT code (3 atoms): 19 s on 16 vCPUs (AMD EPYC).", "RPBE single point, with a search for lower electronic states, in the DFT code, 5 runs (134 to 432 atoms): 20 to 32 s each on one H100.", "r²SCAN single point, with a search for lower electronic states, in the DFT code (135 atoms): 41 s on one H200.", "PBEsol single point, with a search for lower electronic states, in the DFT code (135 atoms): 19 s on one H200.", "RPBE single point, with a search for lower electronic states, in the DFT code (135 atoms): 23 s on one H200.", "r²SCAN relaxations of forms, paths and saddles in the DFT code, 3 runs (80 atoms): 290 to 367 s each on 8 vCPUs (AMD EPYC 9755).", "r²SCAN single point, with a search for lower electronic states, in the DFT code, 7 runs (80 to 81 atoms): 231 to 535 s each on 8 vCPUs (AMD EPYC, AMD EPYC 9755).", "PBEsol single point, with a search for lower electronic states, in the DFT code, 5 runs (80 to 81 atoms): 78 to 239 s each on 8 vCPUs (AMD EPYC, AMD EPYC 9755).", "RPBE single point, with a search for lower electronic states, in the DFT code, 5 runs (80 to 81 atoms): 99 to 207 s each on 8 vCPUs (AMD EPYC, AMD EPYC 9755).", "r²SCAN relaxation (80 atoms): 69 s on 8 vCPUs (AMD EPYC 9755).", "rev-vdW-DF2 stresses of the perfect crystal, for its lattice, in the DFT code (3 atoms): 36 s on 16 vCPUs (Intel Xeon).", "rev-vdW-DF2 single point, with a search for lower electronic states, in the DFT code, 2 runs (80 to 81 atoms): 112 to 177 s each on 8 vCPUs (AMD EPYC, AMD EPYC 9755).", "r²SCAN relaxation (431 atoms): 18 s on one H100.", "rev-vdW-DF2 single point, with a search for lower electronic states, in the DFT code, 2 runs (431 to 432 atoms): 21 to 34 s each on one H100."]}